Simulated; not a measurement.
{"formula": "MgHgSe2", "space_group": "I-42d", "property": "large polarons", "method": {"name": "r²SCAN+rVV10, by Fröhlich's model and Feynman's solution of it, from the band masses, the Born charges and the vibrations at Γ, with the response to a field in r²SCAN", "program": "dft", "known_error": "In our tests on six simple semiconductors and halides, the electrons' coupling lay within 20% of the value that follows from measurements in five (listed by Devreese, arXiv:cond-mat/0004497) and was half of it in CuCl (whose measured phonon we took from memory), and holes, edges of d or f bands and compounds of Pb, Bi or Po weren't tested."}, "notes": ["Spin–orbit coupling is left out. Where an edge is made of the levels of Hg or Se, other than s levels, it can change that carrier's mass severalfold, and the other values change with the mass.", "Masses are in electron masses, at the polar phonons' energy from each band edge, and α is the Fröhlich coupling. The model leaves out short-range forces, which can trap a carrier whatever its α.", "The remaining notes are on the crystal's structure and ground state.", "The gap in r²SCAN+rVV10 is typically 20 to 30% too narrow, by our tests."], "caution": "Some of these results are doubtful; see the notes after them.", "structure": {"cell": {"a": 6.01, "c": 12.147}, "sites": [["Mg", "4a", 0, 0, 0], ["Hg", "4b", 0, 0, 0.5], ["Se", "8d", 0.2347, 0.25, 0.125]], "relaxed_in": "r²SCAN+rVV10", "starting_structure": "a calculated one from the Alexandria database"}, "values": {"electron_frohlich_coupling": null, "electron_polaron_binding_meV": null, "electron_polaron_mass_m_e": null, "hole_frohlich_coupling": null, "hole_polaron_binding_meV": null, "hole_polaron_mass_m_e": null, "mean_longitudinal_polar_phonon_meV": null}, "ground_state": {"method": "r²SCAN+rVV10", "program": "dft", "energy_above_hull_meV_per_atom": 36, "magnetic_order": "none"}, "notes_on_the_results": {"notes": ["A polar vibration is so soft that the coupling depends on small errors in the forces. The lowest polar one lies at 26 cm⁻¹, and its kinetic energy is 80% Hg and 18% Se. Adding (2.5 meV)² to the square of each vibration's energy changes the coupling by more than our limit of 8%.", "ε∞ is 6.49 and ε₀ is 12.7, and 1/ε∞ − 1/ε₀, as a mean over directions, is 0.0752. The longitudinal polar modes that screen most lie between 6 and 39 meV. One mean stands for them only roughly. Of all this, only ε∞ counts as a value.", "Electrons, at Γ: the conductivity mass is 0.13, and α uses ⟨√m⟩² = 0.13. Summed over the polar modes, α is 0.82, and with a mean phonon of 18 meV the length √(ħ/2mω) is 40.3 Å. The polaron is bound by 14.6 meV, and its mass is 0.15. None of these numbers for the electrons counts as a value, since they rest on that soft vibration.", "Holes, at Γ: the conductivity mass is 0.58, and α uses ⟨√m⟩² = 0.71, over 3 bands. Summed over the polar modes, α is 1.87, and with a mean phonon of 18 meV the length √(ħ/2mω) is 17.4 Å. The polaron is bound by 34.1 meV, and its mass is 1.0. With the band's anisotropy, the coupling is taken to add to the polaron's mass as α = 2.75 would in a round band. The bands' mixing, which is left out, would make the polaron heavier. By direction and band, the masses run from about 0.13 to 2.7 or more, so one mass stands for them only roughly. None of these numbers for the holes counts as a value, since they rest on that soft vibration.", "With so narrow a calculated gap, ε∞ and a light band's mass can be far off, and the polarons' values with them."]}, "run_times": {"this_property": ["r²SCAN+rVV10 finite-difference Γ-point phonons with their ground state (8 atoms, 5×5×5 k-mesh): 74 s on 16 vCPUs (Intel Xeon).", "r²SCAN DFPT permittivity and Born charges with their ground state (8 atoms, 5×5×5 k-mesh, 8×8×8 k-mesh for the density and further k-points of its own for the field's response): 46 s on 16 vCPUs (Intel Xeon).", "r²SCAN+rVV10 single point with band energies (8 atoms, 75 k-points, bands at 49 k-points): 22 s on 4 vCPUs (Intel Xeon).", "Together these used 33 vCPU-minutes."]}}